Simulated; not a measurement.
{"formula": "BiIn2Te4", "space_group": "P4/nnc", "property": "surface energy and band edges", "of": {"face": "(1 1 0)", "termination": "half a plane of Bi, with Te at 0.79 Å beneath it as cut"}, "method": {"name": "r²SCAN+rVV10 on a slab, with HSE06 for the band edges that are marked so", "program": "dft", "known_error": "In our tests on ten faces, ionisation energies were on average 0.4 eV off in HSE06 and 0.8 in r²SCAN, and up to 1.1 and 1.7 too low (MgO), and seven faces' affinities 0.3 and 0.4 eV off on average, and up to 0.9 and 1.2; the surface energy is untested."}, "notes": ["The band edges are the crystal's own, and leave out the face's states in the gap.", "The cut leaves half of one plane on each side, and a face that ends in a whole plane can have very different values.", "The cut breaks 4.7 Bi–Te (3.17 Å) bonds per nm², for the two new faces together.", "The slab is bare and stoichiometric. A learned potential (PET-OMat) chose its cut and starting positions, from which r²SCAN+rVV10 relaxed it, with its middle held. A reconstruction may have been missed.", "The remaining notes are on the crystal's structure and ground state.", "Without spin–orbit coupling, the gap in r²SCAN+rVV10 of a compound of Pb, Bi or Po can be far wider than the real one, as it is in PbTe and Bi₂Te₃.", "With spin–orbit coupling a gap in r²SCAN+rVV10 is usually too narrow, so it needn't be nearer the real one than the gap without."], "caution": "The crystal's structure or ground state is in some doubt; see the notes after the results.", "values": {"surface_energy_J_per_m2": 0.34, "ionisation_energy_eV": 5.05, "electron_affinity_eV": 3.83, "ionisation_energy_hse06_eV": 5.2, "electron_affinity_hse06_eV": 3.66, "gap_at_face_eV": 1.07, "filled_surface_states_above_valence_top_eV": 0.14, "tensile_surface_stress_averaged_over_directions_N_per_m": 0.0, "outer_atoms_move_out_from_slab_middle_A": {"Bi": -0.56}}, "structure": {"origin_choice": 2, "cell": {"a": 8.384, "c": 14.371}, "sites": [["Bi", "4e", 0.25, 0.25, 0.1386], ["In", "4c", 0.25, 0.75, 0.75], ["In", "4d", 0.25, 0.75, 0], ["Te", "16k", 0.0588, 0.5751, 0.1258]], "relaxed_in": "r²SCAN+rVV10", "starting_structure": "a guess, made by putting other elements into another crystal's structure, and relaxing or resizing it with learned potentials", "slab": {"atoms": 84, "thickness_A": 17.8, "surface_cell": {"a": 11.86, "b": 14.37, "gamma": 90.0}}}, "ground_state": {"method": "r²SCAN+rVV10", "program": "dft", "energy_above_hull_meV_per_atom": 0, "magnetic_order": "none"}, "notes_on_the_results": {"notes": ["The values leave out spin–orbit coupling, which takes the crystal's gap from 1.21 to 0.99 eV, and can move both band edges.", "The remaining notes are on the crystal's structure and ground state.", "The ground state's band edges weren't searched for again with spin–orbit coupling, so its gap with that may be too wide."]}, "run_times": {"this_property": ["The learned potential PET-OMat, first guess at the structure, which DFT may not use (28 atoms): 15 s on 4 vCPUs (AMD EPYC).", "The learned potential PET-OMat, screening and relaxations of candidate slabs, 4 runs: from 2.6 min (at most 128 atoms, 1 face) to 10 min (at most 128 atoms, 13 faces) on 16 vCPUs (AMD EPYC), summing to 19 min.", "r²SCAN+rVV10 relaxation in a fixed cell, 6 runs (cell with vacuum): from 41 s (56 atoms, 2 k-points, 6 steps) to 2.0 min (84 atoms, 4 k-points, 8 steps) on 16 vCPUs (AMD EPYC), summing to 7.6 min.", "r²SCAN+rVV10 single point, 9 runs (cell with vacuum): from 21 s (56 atoms, 2 k-points) to 1.8 min (84 atoms, 6 k-points) on 16 vCPUs (AMD EPYC), summing to 7.3 min.", "r²SCAN+rVV10 single point, 3 runs (28 atoms): from 14 s (18 k-points) to 25 s (20 k-points) on 4 vCPUs (AMD EPYC), summing to 60 s.", "r²SCAN+rVV10 single point with band energies, 3 runs (84 atoms, cell with vacuum): from 3.5 min (4 k-points, bands at 14 k-points) to 4.9 min (6 k-points, bands at 17 k-points) on 16 vCPUs (AMD EPYC), summing to 12 min.", "r²SCAN+rVV10 single point with band energies, 2 runs (28 atoms, bands at 1 k-point): 27 s (8 k-points) and 31 s (18 k-points) on 4 vCPUs (AMD EPYC).", "HSE06 single point with band energies (28 atoms, 8 k-points, bands at 1 k-point): 34 s on 32 vCPUs (AMD EPYC).", "HSE06 single point, 3 runs (56 atoms, 2 k-points, cell with vacuum): 2.2 to 2.8 min each on 16 vCPUs (AMD EPYC), summing to 7.5 min.", "Together these used 15 vCPU-hours.", "These runs were for 3 cuts of its faces together."]}}